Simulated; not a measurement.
{"film": "RuAl", "face": "RuAl(110)", "precursor": "Ru(acac)3", "co_reactants": ["AlH3(N(CH3)3)"], "abbreviations": {"Hacac": "acetylacetone (enol), C5H8O2", "acac": "acetylacetonate, C5H7O2"}, "about": "A calculated cycle of thermal atomic layer deposition (ALD), in growth on one face of the film itself, so it says nothing of nucleation on another material. Its values are calculated, and use a measurement only where they say so. The precursor and the process may never have been tried, and volatility wasn't calculated. * marks an adsorbed species, (g) a gas and (s) a solid. Formulas show which atoms are joined, and no multiple bonds.", "caveat": "In rev-vdW-DF2's tests of this slab with Cl, CO and an adatom, a finer k-mesh than the energies' moved an energy of adsorption by up to 0.007 eV (0.4%), a wider cell (where the site was the same) by 0.01 eV (0.6%), and more held layers by 0.05 eV (2.7%), where the percentages are of those energies' mean size. The clean slab has no moment in rev-vdW-DF2, but r²SCAN+rVV10 has a magnetic state that is 1 meV an atom lower, which isn't used.", "series": ["Thermal ALD on RuAl(110) with AlH3(N(CH3)3), in which the metal's precursor changes", "Thermal ALD on RuAl(110) from Ru(acac)3, in which the co-reactant changes", "Thermal ALD from Ru(acac)3 and AlH3(N(CH3)3), in which the film or its face changes"], "conditions": "Ru(acac)3 at 10 Pa for 2 s, then AlH3(N(CH3)3) at 100 Pa for 10 s, each followed by 5 s in vacuum.", "method": {"slab": "The slab was cut from the crystal at rev-vdW-DF2's lattice (a = 2.993 Å), and is 6.3 Å thick, with its lowest 50% of atoms held and Al and Ru outermost. In rev-vdW-DF2 its surface energy is 42% above that of the lowest face that was tried, (100), at chemical potentials midway between those of the film's equilibria with its two neighbouring solids.", "dft": "Plane-wave PAW DFT in our DFT code. Each adsorbed fragment and each step was calculated alone on a slab about 11 to 14 Å wide. Learned potentials proposed poses and paths, and rev-vdW-DF2 gave the structures and the adsorbates' harmonic vibrations. r²SCAN+rVV10, optB88-vdW and RPBE are single points on those. optB88-vdW is close kin to rev-vdW-DF2, so their agreement shows little. RPBE has no dispersion, and can leave a molecule unbound on those structures, which acts as a false barrier to its landing, so its kinetics means little for bulky precursors.", "network": "The steps were listed by rule: the loss of each ligand, the scissions of small fragments, chosen transfers of H and of ligands, and the ways to volatile products. A step outside that list may be faster. A metal complex or silane that any of our cycles doses is taken only in the pose in which it lands, even where a step makes it on the face. Some have a form that is lower by 0.2 to about 2 eV, so such a step can be far too slow. A larger ligand breaks down only by the one or two routes that a rough search with the learned potential PET-MAD found easiest, and takes H in one order. That choice matters: for one Ru precursor, adding other cycles' carbon fragments cut the growth 7 to 600 times, and the precursor's own deposition thousands of times. The co-reactant by itself runs on all this cycle's steps, which depend on the precursor's ligands, so its own deposit, and whether growth counts as self-limited, can differ greatly between cycles on one face.", "rates": "Harmonic transition-state theory, on the adsorbates' own modes less a saddle's lowest, with those under 50 cm⁻¹ raised to that, and ideal gases with their full entropy. There's no tunnelling, and equivalent paths count once. Diffusion and a molecule's landing in its adsorbed state are assumed to have no barrier. An atom joins or leaves a solid, with no barrier, as a bare adatom. On a flat face a lone one usually lies well above the solid, so the last ligand may leave more easily at a real step or island. A metal atom can also do so with one of the face's O, as at a kink, and in a further run with one halogen. Either can give etching, which may or may not be real. Where DFT's layers of a compound film's own elements, or of Al or Zn, gather into islands, atoms also pass straight between those and the solids, which can speed etching as well as growth, though a step's values are a lone adatom's. Other atoms first have to leave theirs.", "simulation": "Our own mean-field rate equations, with 15 sites a nm² and nothing fitted to measurements, ran from the clean face for up to 100 cycles. Residues can go on building up for thousands, so even a growth that isn't marked as still changing may later fall, or stop. By-products never return, one with a metal, Si or B but no C or H leaves no faster than its vapour pressure in that functional allows (where it isn't also a reactant, and the calculated solids and 100 Pa of O2 can make it up; RPBE's is often many powers of ten above the others', and can give false etching), and the face keeps its structure. In a cycle, residues stay on top and block the face, and a solid that their chemical potentials favour is only noted. The precursor was also run by itself, on the steps that all its cycles on this face share, and once more with its metal's carbides, nitrides, oxides and phosphides free to grow and one atomic layer of the film within reach. Any carbon of its own can also become graphite, with no barrier, in a third such run, and in no other. In those three its own O, and its N except on a nitride, are crowded as its other fragments are. No other solid has a surface of its own, so the model can miss the growth of an oxide that ends a real window. The cycles ended sooner only where they repeated exactly, or were very slow to integrate. Any others are marked as still changing if their deposit varied by over 5% plus 0.005 atoms a nm² in the last 30, unless they swing. A swing's mean can depend on the time steps. The metal and each calculated compound of the film's two elements can grow, with no barrier to nucleation or to mixing, though a bare metal atom reaches a compound only through its pure solid, and one atomic layer of the earlier film can react in each cycle, or in the whole of a reactant's run by itself. Many windows rest on that depth. Bare foreign adatoms that are under 1e-20 a site name no solid, unless the face also holds islands of them, or bare carbon chains.", "crowding": "A fragment's binding weakens as in DFT's layers of it, or of one with the same two or more atoms other than H, and steeply beyond the densest, which a small cell can make too sharp for a large ligand. Any other, and NH3, is raised by the layer's spreading pressure times its van der Waals footprint, and if it's volatile by at most its binding. Any attraction in DFT's layers is left out, unless single atoms gather into islands. A gas with a calculated vapour pressure counts as volatile above 1e-4 Pa, a sharp switch that can itself start or stop the growth. Only this cycle's own layers lend their curves, so another cycle on this face may crowd the same fragment differently. A molecule that may lie on top of the layer takes almost no room, so one that evaporates slowly can pile up past a layer. A metal complex's saddle is raised as its reactants are, and any other by the mean of its two sides. There are no hydrogen bonds between unlike species, so NH3 and H2O are hindered too much. In 5678 of our rev-vdW-DF2 calculations of a fragment or a saddle in a layer of another, made after this rule was chosen, the mean rise was 0.52 eV, and 0.80 eV by this rule, whose mean error was 0.50 eV (77% of the rises' mean size). 40% of those layers were of O, CO, Cl or F, and 75% on pure metals. A full layer can jam, since a step's products need their whole size in it, which can give a false lack of growth. Growth can be very sensitive to those sizes: making one residue 7% smaller cut one cycle's a hundredfold, and giving fragments that differ only in H their own sizes, in place of one, moved some onsets by over 200 K, in several functionals alike. The model also assumes that H crowds only H, that bare metal atoms crowd only each other, that a co-reactant's own O, N, halogen, Si, B, Al or Zn species crowd only each other (but for O beside a halide or oxide precursor), and that all the rest crowd each other. In DFT's layers those groups do crowd each other. The assumption stands in for a real layer's defects and for reactions on top of it, so the groups' amounts can add up to more than a real face holds. One further run has a single group. Where a layer was calculated in two cells, and its lone fragment binds more strongly in the wider one than in the narrower, that gain is left out, as is any smaller repulsion. Once off its Al, the alane's amine is crowded with the precursor's residues, on its own layer's curve, but is raised by at most its binding."}, "checks_against_measurements": ["This model missed our pass mark against published processes (70% of each outcome right, and temperatures within 50 K, better than guessing their median and 75% in order). So did an earlier version, whose cases guided its changes. It ran at its own doses, on flat faces, and is fitted to no case, but wasn't built blind to any. Growth counted, self-limited or not, at any temperature that the paper tried, unless one foreign solid stayed favoured. The figures are rev-vdW-DF2's. Its new cases are too few for a pass. Of 6 processes that grew the metal, it grew it in 3, but all of those are just old cases with one more dose. In 6 that grew an oxide or a nitride, it grew no metal, but nothing else either. For 7 precursors, its temperatures of decomposition were a mean 219 K from the published ones (42% of the absolute temperature; +162 K with its sign), or 120 K (23%; +40 K) if their carbon can become graphite, against 85 K for guessing their median. Many of the published ones are only upper bounds, and one is disputed. On the old cases, which are no test of the changes, it grew the metal in 19 of the 24 that did (RPBE in 4, and rev-vdW-DF2 in 2 if every adsorbate crowds every other), and wrongly in 3 of the 11 that didn't. It was off by 78 K (16%; +58 K) in 18 lowest reported temperatures of growth, against 47 K for guessing, and by 267 K (50%; +255 K) in 8 of decomposition, or 126 K (24%; +37 K) with graphite, against 86 K. Temperatures outside 50 to 650 °C count as those ends, and without graphite 9 of the 15 precursors didn't decompose below 650 °C. Most of the processes that grew the metal burn the ligands of Ru, Rh or Ir, and none confirms the model's growth from a chloride, or of a silicide or an aluminide.", "The model also missed our pass mark on published processes for Co, Cu, Ni, Pt, W and four nitrides, with no silicide or aluminide among them. They were listed beforehand, but the model was then changed after runs on closely related cycles, and a few weren't calculated. In rev-vdW-DF2 it grew the metal in 13 of 15 that did (7 if every adsorbate crowds every other, and 4 in RPBE), though two of those were only a Cu precursor's own decomposition. The count stayed at 13 until more of nitrogen's steps were added, which made it 14, but that came after these results had been seen, so the gain is no test. It grew the metal in just 2 of 12 more that had been set aside as poorer tests. It grew a conducting nitride in 2 of 10 that did, and only from 450 °C. Of 28 that gave an oxide, another nitride or nothing, it wrongly grew the conductor in 11 (4 with that crowding), and nothing in 14. With O₂ or O₃ as the only co-reactant, all 12 processes of Co, Cu, Ni and W really gave oxides, but it gave the metal in 7. It was off by a mean 122 K (23% of the absolute temperature; +89 K with its sign) in 11 lowest reported temperatures of growth, most of all on the nitrides, against 79 K for guessing their median. In 11 temperatures of decomposition, many only bounds and none on Cu or Ni, it was off by 264 K (51%; +264 K), or 135 K (26%; +84 K) with graphite, against 66 K. Those figures count as 650 °C the 2 that didn't grow below that, and the 7 that didn't decompose (1 with graphite).", "Against the tabulated enthalpies of 26 whole reactions of 12 precursors (halides, carbonyls and RuO₄), for each molecule of precursor, the mean absolute error was 1.57 eV (47% of the mean size) in rev-vdW-DF2, 1.59 (47%) in r²SCAN+rVV10, 1.94 (57%) in optB88-vdW and 1.76 (52%) in RPBE. Every one was too far uphill in every method, so the methods' spread doesn't show this error. VASP repeated three of them in all but RPBE, and was a further 0.05 to 0.36 eV uphill (2% to 13% of the error). In rev-vdW-DF2, 93 differences between them of over 0.3 eV (5.1 on average) were 15% off, and 95% had the right sign. So rev-vdW-DF2 missed our pass mark (0.5 eV and 15%). For 3 that burn two precursors' ligands, the mean absolute error was 5.53 eV (8.9% of the mean size) in rev-vdW-DF2, 4.46 (7.1%) in r²SCAN+rVV10, 5.67 (9.1%) in optB88-vdW and 4.88 (7.8%) in RPBE. So rev-vdW-DF2 missed our pass mark (the same).", "Against 15 barriers of small molecules on Ru, Rh, Ir and NiAl, derived from measurements (three are those of functionals that match molecular beams, one of them RPBE), the mean absolute error was 0.41 eV (46% of the mean size) in rev-vdW-DF2, 0.50 (55%) in r²SCAN+rVV10, 0.35 (39%) in optB88-vdW and 0.16 (18%) in RPBE. On average rev-vdW-DF2 put the 7 from the gas 0.56 eV (77%) too low, the 5 splittings on the surface 0.29 eV (31%) too low and the 3 recombinations 0.28 eV (22%) too high. In rev-vdW-DF2, 29 differences between them of over 0.2 eV (0.87 on average) were 58% off, and 86% had the right sign. So rev-vdW-DF2 missed our pass mark (0.2 eV and 25%, with differences under 50% off and 85% right in sign). RPBE met it. Trends between faces are barely tested. No measured case had a halogen, a precursor or a large ligand, or was on Mo or a silicide.", "Against 9 binding energies of H, O and small molecules on Ru, Rh and Ir, derived from measurements, the mean absolute error was 0.33 eV (29% of the mean size) in rev-vdW-DF2, 0.49 (43%) in r²SCAN+rVV10, 0.33 (29%) in optB88-vdW and 0.29 (25%) in RPBE. In rev-vdW-DF2, all of them were too strong. RPBE's error is mostly that of NH₃ and two alkanes, which it binds too weakly or not at all. In rev-vdW-DF2, 7 differences between them of over 0.2 eV (0.61 on average) were 25% off, and 100% had the right sign. So rev-vdW-DF2 missed our pass mark (0.2 eV and 25%, with differences under 50% off and 85% right in sign). Trends between faces are barely tested. No measured case had a halogen, a precursor or a large ligand, or was on Mo or a compound."], "this_network": {"fragments": 134, "steps": {"with a saddle": 183, "with no saddle on their lowest proposed path": 1, "with an estimated top": 4, "dropped, since a fragment of theirs falls apart by itself": 1}, "layers": 20}, "how_steps_are_given": "Each functional's list is the reaction energy and the barrier (electronic, in eV), and log10 of the rate constant per second at 200, 300 and 400 °C. All are for the bare face, and count from reactants that lie apart, so crowding changes them. A rate is the constant times each reactant's coverage, and a landing's is for one site at its dose's pressure. The bonds and the prefactor are rev-vdW-DF2's, and the prefactor goes with the electronic barrier at 300 °C. The lists of fastest steps rank only scissions, chosen transfers and desorption, and not additions or most other reverse steps, which may be faster.", "cycle": {"simulation": "rev-vdW-DF2's at 300 °C", "outcome": "the cycles deposit an excess of the co-reactant's metal, off the film's composition, with solid C favoured; the co-reactant by itself, from the clean face, goes on depositing its own metal", "its last cycle's balance for each Ru atom, to two figures, without traces but with side reactions, which an endless supply of gas can make huge": "Ru(acac)3(g) + 2.8e+07 AlH3(N(CH3)3)(g) → 0.1 Ru4Al13(s) + 0.57 RuAl6(s) + 2.8e+07 Al(s) + AlH2(acac)(g) + 2.8e+07 N(CH3)3(g) + 2.5 CH3CHCH2(g) + 32 C2H4(g) + 57 HCN(g) + 4 CO(g) + 4.2e+07 H2(g) + 50 CH4(g)", "doubt": "For its gases to leave at 300 °C, the model's crowding has to weaken their binding: AlH2(acac)'s by at least 1.6 eV. On a real face they may stay, or react in another way.", "route": "One closed route along that cycle's net flows, for one unit of RuAl6. Others run beside it, so its net reaction needn't be the balance.", "net": {"reaction": "Ru(acac)3(g) + 7 AlH3(N(CH3)3)(g) → RuAl6(s) + AlH2(acac)(g) + 7 N(CH3)3(g) + 2 CH3CHCH2(g) + 4 CO(g) + 21/2 H2(g)", "electronic energy, and free energy at 200, 300 and 400 °C with each gas at 1 bar, in eV": {"rev-vdW-DF2": [1.76, -9.99, -12.2, -14.43], "r²SCAN+rVV10": [2.48, -9.27, -11.48, -13.7], "optB88-vdW": [2.85, -8.9, -11.11, -13.34], "RPBE": [-1.5, -13.24, -15.46, -17.68]}, "agreement": "The functionals agree on the sign at 300 °C, where they differ by up to 4.35 eV, or 35% of its mean size.", "by_other_methods": {"about": "Enthalpy at 298 K, partly from measurement. The gases and the solid's free atoms are in each method, in Gaussians, with rev-vdW-DF2's vibrations. The atoms condense by their elements' measured enthalpies of sublimation (CRC Handbook, 2000), and a compound forms from its elements in rev-vdW-DF2. It has no spin–orbit coupling, whose lowering of a heavy atom would put deposition further downhill. No rate or simulation uses it. Against the tabulated enthalpies of 12 reductions of gaseous halides and oxides by H₂, the mean absolute error was 0.46 eV (20% of the mean size) in ωB97M-V, 0.55 (23%) in ωB97M(2) and 0.35 (15%) in CCSD(T). So ωB97M-V missed our pass mark (0.5 eV and 15%). On the 26 reactions by which the slabs' methods were checked, the mean absolute error was 0.72 eV (21% of the mean size) in ωB97M-V, 0.85 (25%) in ωB97M(2) and 0.32 (9.4%) in CCSD(T). On the 3 that burn ligands, the mean absolute error was 1.68 eV (2.7% of the mean size) in ωB97M-V, 1.68 (2.7%) in ωB97M(2) and 0.32 (2.1%) in CCSD(T) (on the 1 that gave a value). No scored case had Rh or Ir.", "enthalpy_at_25_°C_eV": {"ωB97M-V": 0.48, "ωB97M(2)": 0.76}}}, "doses": [{"dose": "Ru(acac)3", "sum": "Al(s) + Ru(acac)3(g) + 6 Al* + 2 C* → RuAl6(s) + Al(acac)* + 2 CCCC* + 4 CO(g) + 7 H2(g)", "steps": [{"step": "Ru(acac)3(g) → Ru(acac)3*", "rev-vdW-DF2": [-3.98, 0.0, 3.6, 3.6, 3.5], "r²SCAN+rVV10": [-4.4, 0.0, 3.6, 3.6, 3.5], "optB88-vdW": [-4.01, 0.0, 3.6, 3.6, 3.5], "RPBE": [0.01, 0.01, -5.8, -5.8, -5.7]}, {"step": "Ru(acac)3* → Ru(acac)2* + acac*", "rev-vdW-DF2": [-1.2, 0.38, 8.3, 9.0, 9.5], "r²SCAN+rVV10": [-1.26, 0.37, 8.4, 9.1, 9.6], "optB88-vdW": [-0.9, 0.5, 6.9, 7.9, 8.5], "RPBE": [-0.43, 0.23, 9.8, 10.2, 10.6], "bonds_at_the_saddle": "Ru–O 3.01 Å", "log10_prefactor": 12.3}, {"step": "Ru(acac)2* → Ru(CH3C(O)CHC(CH2)O)(acac)* + H*", "rev-vdW-DF2": [-0.44, 0.66, 9.2, 10.3, 11.1], "r²SCAN+rVV10": [-0.42, 0.66, 9.2, 10.3, 11.1], "optB88-vdW": [-0.51, 0.58, 10.1, 11.0, 11.7], "RPBE": [-1.0, 0.08, 13.0, 13.1, 13.1], "bonds_at_the_saddle": "C–H 1.44 Å", "log10_prefactor": 16.1}, {"step": "Ru(CH3C(O)CHC(CH2)O)(acac)* → Ru(acac)* + CH3C(O)CHC(CH2)O*", "rev-vdW-DF2": [0.06, 0.71, 5.4, 6.8, 7.7], "r²SCAN+rVV10": [0.02, 0.62, 6.4, 7.6, 8.4], "optB88-vdW": [0.19, 0.72, 5.3, 6.7, 7.6], "RPBE": [0.53, 0.56, 6.8, 7.8, 8.6], "bonds_at_the_saddle": "Ru–O 2.92 Å", "log10_prefactor": 13.0}, {"step": "Ru(acac)* → Ru(CH3C(O)CHC(CH2)O)* + H*", "rev-vdW-DF2": [-0.5, 0.27, 11.1, 11.3, 11.5], "r²SCAN+rVV10": [-0.69, 0.17, 12.1, 12.1, 12.2], "optB88-vdW": [-0.34, 0.36, 10.1, 10.5, 10.8], "RPBE": [-0.29, 0.46, 9.0, 9.6, 10.0], "bonds_at_the_saddle": "C–H 1.44 Å", "log10_prefactor": 13.6}, {"step": "Ru(CH3C(O)CHC(CH2)O)* → Ru* + CH3C(O)CHC(CH2)O*", "rev-vdW-DF2": [0.28, 0.7, 5.6, 6.9, 7.9], "r²SCAN+rVV10": [0.34, 0.7, 5.5, 6.9, 7.8], "optB88-vdW": [0.21, 0.61, 6.5, 7.7, 8.5], "RPBE": [0.36, 0.79, 4.6, 6.1, 7.2], "bonds_at_the_saddle": "Ru–O 2.33 Å", "log10_prefactor": 13.1}, {"step": "CH3C(O)CHC(CH2)O* → CH2C(O)CHC(CH2)O* + H*", "times": "2", "rev-vdW-DF2": [-0.16, 0.41, 9.8, 10.3, 10.7], "r²SCAN+rVV10": [-0.25, 0.29, 11.1, 11.4, 11.6], "optB88-vdW": [-0.07, 0.53, 8.6, 9.3, 9.8], "RPBE": [0.04, 0.47, 9.2, 9.8, 10.2], "bonds_at_the_saddle": "C–H 1.42 Å", "log10_prefactor": 13.9}, {"step": "CH2C(O)CHC(CH2)O* → CH2C(O)CHC(CH)O* + H*", "times": "2", "rev-vdW-DF2": [-0.18, 0.29, 11.3, 11.6, 11.8], "r²SCAN+rVV10": [-0.35, 0.21, 12.2, 12.4, 12.5], "optB88-vdW": [-0.13, 0.35, 10.6, 11.1, 11.4], "RPBE": [-0.26, 0.22, 12.1, 12.3, 12.4], "bonds_at_the_saddle": "C–H 1.61 Å", "log10_prefactor": 14.2}, {"step": "CH2C(O)CHC(CH)O* → CH2CCHC(CH)O* + O*", "times": "2", "rev-vdW-DF2": [-0.4, 0.85, 4.6, 6.1, 7.1], "r²SCAN+rVV10": [-0.44, 0.8, 5.2, 6.5, 7.5], "optB88-vdW": [-0.42, 0.88, 4.3, 5.8, 6.9], "RPBE": [-0.23, 0.94, 3.6, 5.2, 6.4], "bonds_at_the_saddle": "C–O 1.91 Å", "log10_prefactor": 13.5}, {"step": "CH2CCHC(CH)O* → CH2CCHCO* + CH*", "times": "2", "rev-vdW-DF2": [-0.32, 0.49, 8.3, 9.2, 9.8], "r²SCAN+rVV10": [-0.53, 0.4, 9.3, 10.0, 10.5], "optB88-vdW": [-0.2, 0.56, 7.6, 8.6, 9.3], "RPBE": [-0.36, 0.5, 8.3, 9.1, 9.8], "bonds_at_the_saddle": "C–C 1.99 Å", "log10_prefactor": 13.5}, {"step": "CH2CCHCO* → CHCCHCO* + H*", "times": "2", "rev-vdW-DF2": [-0.62, 0.08, 13.0, 13.0, 13.1], "r²SCAN+rVV10": [-0.71, 0.07, 13.0, 13.1, 13.1], "optB88-vdW": [-0.58, 0.12, 12.5, 12.6, 12.7], "RPBE": [-0.58, 0.1, 12.7, 12.8, 12.9], "bonds_at_the_saddle": "C–H 1.47 Å", "log10_prefactor": 13.7}, {"step": "CHCCHCO* → CHCCH* + CO*", "times": "2", "rev-vdW-DF2": [-0.19, 0.71, 6.3, 7.6, 8.5], "r²SCAN+rVV10": [-0.2, 0.75, 5.9, 7.3, 8.2], "optB88-vdW": [-0.2, 0.71, 6.3, 7.6, 8.5], "RPBE": [-0.5, 0.47, 8.9, 9.7, 10.3], "bonds_at_the_saddle": "C–C 1.81 Å", "log10_prefactor": 13.9}, {"step": "CHCCH* → CHCC* + H*", "times": "2", "rev-vdW-DF2": [-0.28, 0.6, 8.1, 9.0, 9.7], "r²SCAN+rVV10": [-0.42, 0.56, 8.5, 9.4, 10.0], "optB88-vdW": [-0.26, 0.63, 7.8, 8.8, 9.5], "RPBE": [-0.22, 0.66, 7.4, 8.5, 9.3], "bonds_at_the_saddle": "C–H 1.53 Å", "log10_prefactor": 14.3}, {"step": "CHCC* → CCC* + H*", "times": "2", "rev-vdW-DF2": [0.17, 0.91, 4.9, 6.4, 7.4], "r²SCAN+rVV10": [0.06, 0.89, 5.1, 6.6, 7.6], "optB88-vdW": [0.23, 0.98, 4.1, 5.7, 6.9], "RPBE": [0.24, 0.98, 4.1, 5.8, 6.9], "bonds_at_the_saddle": "C–H 1.55 Å", "log10_prefactor": 14.4}, {"step": "Al(s) → Al*", "reaction_energy_eV": {"rev-vdW-DF2": -0.88, "r²SCAN+rVV10": -0.86, "optB88-vdW": -0.93, "RPBE": -0.63}}, {"step": "CH* → C* + H*", "times": "2", "rev-vdW-DF2": [-0.02, 0.95, 4.3, 5.9, 7.0], "r²SCAN+rVV10": [-0.11, 0.96, 4.2, 5.8, 6.9], "optB88-vdW": [0.02, 1.0, 3.8, 5.5, 6.6], "RPBE": [0.03, 1.01, 3.7, 5.4, 6.6], "bonds_at_the_saddle": "C–H 1.61 Å", "log10_prefactor": 14.3}, {"step": "CCC* + C* → CCCC*", "times": "2", "rev-vdW-DF2": [0.07, 1.35, -1.5, 1.0, 2.8], "r²SCAN+rVV10": [0.18, 1.47, -2.8, 0.0, 1.9], "optB88-vdW": [0.06, 1.36, -1.6, 0.9, 2.7], "RPBE": [0.12, 1.35, -1.5, 1.0, 2.8], "bonds_at_the_saddle": "C–C 1.96 Å", "log10_prefactor": 12.9}, {"step": "C* + O* → CO*", "times": "2", "rev-vdW-DF2": [0.01, 1.74, -5.5, -2.3, 0.0], "r²SCAN+rVV10": [0.24, 1.99, -8.2, -4.5, -1.9], "optB88-vdW": [-0.01, 1.74, -5.5, -2.3, 0.0], "RPBE": [-0.45, 1.68, -4.8, -1.7, 0.5], "bonds_at_the_saddle": "C–O 1.71 Å", "log10_prefactor": 13.0}, {"step": "CO* → CO(g)", "times": "4", "rev-vdW-DF2": [2.26, 2.26, -7.7, -3.7, -0.9], "r²SCAN+rVV10": [2.42, 2.42, -9.4, -5.1, -2.1], "optB88-vdW": [2.2, 2.2, -7.1, -3.2, -0.5], "RPBE": [1.9, 1.9, -3.9, -0.5, 1.8], "log10_prefactor": 16.2}, {"step": "Ru* → Ru(s)", "reaction_energy_eV": {"rev-vdW-DF2": -1.53, "r²SCAN+rVV10": -1.58, "optB88-vdW": -1.46, "RPBE": -1.42}}, {"step": "1/6 Ru(s) + Al* → 1/6 RuAl6(s)", "times": "6", "reaction_energy_eV": {"rev-vdW-DF2": 0.51, "r²SCAN+rVV10": 0.47, "optB88-vdW": 0.54, "RPBE": 0.26}}, {"step": "Al* + H* → AlH*", "rev-vdW-DF2": [0.24, 0.26, 10.7, 11.3, 11.7], "r²SCAN+rVV10": [0.27, 0.3, 10.4, 11.0, 11.5], "optB88-vdW": [0.23, 0.26, 10.9, 11.4, 11.8], "RPBE": [0.21, 0.24, 11.0, 11.5, 11.9], "bonds_at_the_saddle": "Al–H 2.25 Å", "log10_prefactor": 13.6}, {"step": "AlH* + acac* → AlH(acac)*", "note": "Its top is the highest of several saddles.", "rev-vdW-DF2": [-0.87, 0.63, 6.3, 7.6, 8.4], "r²SCAN+rVV10": [-0.92, 0.72, 5.4, 6.8, 7.8], "optB88-vdW": [-1.04, 0.53, 7.4, 8.5, 9.2], "RPBE": [-1.96, 0.52, 7.6, 8.6, 9.3], "bonds_at_the_saddle": "Al–O 1.89 Å", "log10_prefactor": 13.1}, {"step": "AlH(acac)* → Al(acac)* + H*", "rev-vdW-DF2": [0.19, 0.19, 11.2, 11.6, 11.9], "r²SCAN+rVV10": [0.2, 0.2, 11.1, 11.5, 11.9], "optB88-vdW": [0.22, 0.22, 10.9, 11.4, 11.7], "RPBE": [0.17, 0.17, 11.4, 11.8, 12.1], "bonds_at_the_saddle": "Al–H 2.55 Å", "log10_prefactor": 13.3}, {"step": "2 H* → H2*, with no saddle by assumption", "times": "7", "note": "Many starts of H2* fell apart as they relaxed on the learned potential PET-MAD, so the simulation lets it split and rejoin with no saddle, beside any path that has one. DFT didn't test that.", "reaction_energy_eV": {"rev-vdW-DF2": 0.52, "r²SCAN+rVV10": 0.66, "optB88-vdW": 0.5, "RPBE": 0.49}}, {"step": "H2* → H2(g)", "times": "7", "rev-vdW-DF2": [0.78, 0.78, 6.4, 7.8, 8.7], "r²SCAN+rVV10": [0.94, 0.94, 4.7, 6.4, 7.5], "optB88-vdW": [0.69, 0.69, 7.4, 8.6, 9.4], "RPBE": [0.56, 0.56, 8.7, 9.7, 10.4], "log10_prefactor": 14.7}]}, {"dose": "AlH3(N(CH3)3)", "sum": "7 AlH3(N(CH3)3)(g) + Al(acac)* + 2 CCCC* → Al(s) + AlH2(acac)(g) + 6 Al* + 7 N(CH3)3(g) + 2 CH3CHCH2(g) + 7/2 H2(g) + 2 C*", "steps": [{"step": "AlH3(N(CH3)3)(g) → AlH3(N(CH3)3)*", "times": "7", "rev-vdW-DF2": [-3.71, 0.0, 4.9, 4.9, 4.9], "r²SCAN+rVV10": [-4.13, 0.0, 4.9, 4.9, 4.9], "optB88-vdW": [-3.58, 0.0, 4.9, 4.9, 4.9], "RPBE": [-2.74, 0.0, 4.9, 4.9, 4.9]}, {"step": "AlH3(N(CH3)3)* → AlH3* + N(CH3)3*", "times": "7", "rev-vdW-DF2": [0.11, 0.72, 6.9, 8.1, 9.0], "r²SCAN+rVV10": [0.08, 0.74, 6.6, 7.9, 8.8], "optB88-vdW": [0.15, 0.71, 6.9, 8.2, 9.0], "RPBE": [0.31, 0.67, 7.4, 8.5, 9.3], "bonds_at_the_saddle": "Al–N 3.63 Å", "log10_prefactor": 14.4}, {"step": "N(CH3)3* → N(CH3)3(g)", "times": "7", "rev-vdW-DF2": [1.11, 1.11, 6.0, 7.9, 9.1], "r²SCAN+rVV10": [1.25, 1.25, 4.5, 6.6, 8.1], "optB88-vdW": [1.16, 1.16, 5.5, 7.4, 8.7], "RPBE": [0.13, 0.13, 13.0, 13.1, 13.1], "log10_prefactor": 17.7}, {"step": "AlH3* → AlH2* + H*", "times": "7", "rev-vdW-DF2": [0.04, 0.04, 12.3, 12.4, 12.6], "r²SCAN+rVV10": [0.02, 0.04, 12.6, 12.7, 12.8], "optB88-vdW": [0.05, 0.05, 12.2, 12.4, 12.5], "RPBE": [0.07, 0.07, 12.0, 12.2, 12.3], "bonds_at_the_saddle": "Al–H 2.45 Å", "log10_prefactor": 12.8}, {"step": "CCCC* → CCC* + C*", "times": "2", "rev-vdW-DF2": [-0.07, 1.28, 0.2, 2.5, 4.1], "r²SCAN+rVV10": [-0.18, 1.29, 0.1, 2.4, 4.1], "optB88-vdW": [-0.06, 1.31, -0.1, 2.2, 3.9], "RPBE": [-0.12, 1.23, 0.7, 2.9, 4.5], "bonds_at_the_saddle": "C–C 1.96 Å", "log10_prefactor": 13.7}, {"step": "AlH2* → AlH* + H*", "times": "7", "rev-vdW-DF2": [-0.13, 0.06, 12.9, 13.0, 13.0], "r²SCAN+rVV10": [-0.18, 0.06, 12.8, 12.9, 13.0], "optB88-vdW": [-0.05, 0.07, 12.8, 12.9, 12.9], "RPBE": [0.01, 0.07, 12.8, 12.9, 13.0], "bonds_at_the_saddle": "Al–H 2.51 Å", "log10_prefactor": 13.5}, {"step": "AlH* → Al* + H*", "times": "7", "rev-vdW-DF2": [-0.24, 0.02, 13.0, 13.1, 13.1], "r²SCAN+rVV10": [-0.27, 0.02, 13.0, 13.1, 13.1], "optB88-vdW": [-0.23, 0.03, 13.0, 13.1, 13.1], "RPBE": [-0.21, 0.02, 13.0, 13.1, 13.1], "bonds_at_the_saddle": "Al–H 2.25 Å", "log10_prefactor": 13.2}, {"step": "Al(acac)* + H* → AlH(acac)*", "rev-vdW-DF2": [-0.19, 0.0, 13.0, 13.1, 13.1], "r²SCAN+rVV10": [-0.2, 0.0, 13.0, 13.1, 13.1], "optB88-vdW": [-0.22, 0.0, 13.0, 13.1, 13.1], "RPBE": [-0.17, 0.0, 13.0, 13.1, 13.1], "bonds_at_the_saddle": "Al–H 2.55 Å", "log10_prefactor": 13.1}, {"step": "AlH(acac)* + H* → AlH2(acac)*", "rev-vdW-DF2": [-0.08, 0.0, 13.0, 13.1, 13.1], "r²SCAN+rVV10": [-0.06, 0.0, 13.0, 13.1, 13.1], "optB88-vdW": [-0.09, 0.0, 13.0, 13.1, 13.1], "RPBE": [-0.18, 0.0, 13.0, 13.1, 13.1], "bonds_at_the_saddle": "Al–H 2.46 Å", "log10_prefactor": 13.1}, {"step": "AlH2(acac)* → AlH2(acac)(g)", "rev-vdW-DF2": [3.76, 3.76, -21.6, -14.7, -10.0], "r²SCAN+rVV10": [4.24, 4.24, -26.7, -19.0, -13.6], "optB88-vdW": [3.65, 3.65, -20.4, -13.7, -9.1], "RPBE": [2.87, 2.87, -12.1, -6.9, -3.3], "log10_prefactor": 18.4}, {"step": "CCC* + H* → CHCC*", "times": "2", "rev-vdW-DF2": [-0.17, 0.74, 5.5, 6.9, 7.9], "r²SCAN+rVV10": [-0.06, 0.83, 4.5, 6.1, 7.2], "optB88-vdW": [-0.23, 0.75, 5.4, 6.8, 7.8], "RPBE": [-0.24, 0.74, 5.5, 6.9, 7.9], "bonds_at_the_saddle": "C–H 1.55 Å", "log10_prefactor": 13.4}, {"step": "CHCC* + H* → CH2CC*", "times": "2", "rev-vdW-DF2": [0.17, 0.64, 6.0, 7.3, 8.1], "r²SCAN+rVV10": [0.34, 0.75, 4.9, 6.3, 7.3], "optB88-vdW": [0.1, 0.65, 5.9, 7.2, 8.1], "RPBE": [0.06, 0.63, 6.2, 7.4, 8.3], "bonds_at_the_saddle": "C–H 1.52 Å", "log10_prefactor": 12.9}, {"step": "CH2CC* + H* → CH3CC*", "times": "2", "rev-vdW-DF2": [-0.13, 0.63, 6.2, 7.5, 8.3], "r²SCAN+rVV10": [-0.04, 0.66, 6.0, 7.2, 8.1], "optB88-vdW": [-0.2, 0.65, 6.0, 7.3, 8.2], "RPBE": [-0.21, 0.61, 6.5, 7.7, 8.5], "bonds_at_the_saddle": "C–H 1.61 Å", "log10_prefactor": 13.0}, {"step": "CH3CC* + H* → CH3CCH*", "times": "2", "rev-vdW-DF2": [-0.25, 0.81, 5.9, 7.4, 8.5], "r²SCAN+rVV10": [-0.18, 0.96, 4.3, 6.1, 7.4], "optB88-vdW": [-0.28, 0.82, 5.8, 7.3, 8.4], "RPBE": [-0.3, 0.61, 8.1, 9.2, 10.0], "bonds_at_the_saddle": "C–H 1.48 Å", "log10_prefactor": 14.5}, {"step": "CH3CCH* + H* → CH3CHCH*", "times": "2", "rev-vdW-DF2": [0.76, 1.18, -0.7, 1.6, 3.2], "r²SCAN+rVV10": [0.94, 1.27, -1.7, 0.8, 2.6], "optB88-vdW": [0.68, 1.15, -0.4, 1.9, 3.5], "RPBE": [0.58, 1.09, 0.2, 2.4, 3.9], "bonds_at_the_saddle": "C–H 1.17 Å", "log10_prefactor": 12.0}, {"step": "CH3CHCH* + H* → CH3CHCH2*", "times": "2", "rev-vdW-DF2": [0.22, 0.46, 8.1, 9.0, 9.6], "r²SCAN+rVV10": [0.32, 0.57, 7.0, 8.1, 8.8], "optB88-vdW": [0.17, 0.47, 8.1, 9.0, 9.6], "RPBE": [0.19, 0.46, 8.2, 9.1, 9.7], "bonds_at_the_saddle": "C–H 1.57 Å", "log10_prefactor": 13.1}, {"step": "CH3CHCH2* → CH3CHCH2(g)", "times": "2", "rev-vdW-DF2": [1.37, 1.37, 3.2, 5.6, 7.3], "r²SCAN+rVV10": [1.55, 1.55, 1.2, 4.0, 6.0], "optB88-vdW": [1.27, 1.27, 4.2, 6.5, 8.1], "RPBE": [0.47, 0.47, 12.8, 13.1, 13.1], "log10_prefactor": 17.7}, {"step": "2 H* → H2*", "times": "7/2", "rev-vdW-DF2": [0.52, 0.54, 7.8, 8.9, 9.7], "r²SCAN+rVV10": [0.66, 0.67, 6.3, 7.7, 8.7], "optB88-vdW": [0.5, 0.53, 8.0, 9.1, 9.9], "RPBE": [0.49, 0.51, 8.1, 9.2, 10.0], "bonds_at_the_saddle": "H–H 1.18 Å", "log10_prefactor": 13.7}, {"step": "H2* → H2(g)", "times": "7/2", "values": "as above"}, {"step": "Al* → Al(s)", "reaction_energy_eV": {"rev-vdW-DF2": 0.88, "r²SCAN+rVV10": 0.86, "optB88-vdW": 0.93, "RPBE": 0.63}}]}]}, "competing_reactions": {"fastest_steps_of_each_reactant_and_ligand": {"Ru(acac)3*": [{"step": "Ru(acac)3* → Ru(CH3C(O)CHC(CH2)O)(acac)2* + H*", "rev-vdW-DF2": [-0.62, 0.32, 10.2, 10.5, 10.8], "r²SCAN+rVV10": [-0.81, 0.26, 10.8, 11.0, 11.2], "optB88-vdW": [-0.34, 0.45, 8.8, 9.4, 9.8], "RPBE": [0.42, 0.62, 6.9, 7.9, 8.5], "bonds_at_the_saddle": "C–H 1.46 Å", "log10_prefactor": 13.3}, {"step": "Ru(acac)3* → Ru(acac)2* + acac*", "values": "as above"}, {"step": "Ru(acac)3* + H* → Ru(acac)2* + Hacac*", "note": "Its top isn't a converged saddle, but is held where a learned potential's was.", "rev-vdW-DF2": [-0.41, 1.5, -1.4, 1.3, 3.1], "r²SCAN+rVV10": [-0.29, 1.6, -2.5, 0.4, 2.4], "optB88-vdW": [-0.1, 1.59, -2.3, 0.5, 2.5], "RPBE": [0.32, 1.9, -5.7, -2.3, 0.1], "log10_prefactor": 14.4}, {"step": "Ru(acac)3* → Ru(acac)3(g)", "rev-vdW-DF2": [3.98, 3.98, -20.1, -12.7, -7.5], "r²SCAN+rVV10": [4.4, 4.4, -24.6, -16.4, -10.6], "optB88-vdW": [4.01, 4.01, -20.4, -12.9, -7.7], "RPBE": [-0.01, 0.0, 13.0, 13.1, 13.1], "log10_prefactor": 22.3}], "AlH3(N(CH3)3)*": [{"step": "AlH3(N(CH3)3)* → AlH2(N(CH3)3)* + H*", "rev-vdW-DF2": [-0.33, 0.07, 12.9, 13.0, 13.0], "r²SCAN+rVV10": [-0.51, 0.07, 12.8, 12.9, 13.0], "optB88-vdW": [-0.22, 0.09, 12.7, 12.8, 12.9], "RPBE": [-0.31, 0.08, 12.8, 12.9, 13.0], "bonds_at_the_saddle": "Al–H 2.48 Å", "log10_prefactor": 13.6}, {"step": "AlH3(N(CH3)3)* → AlH3* + N(CH3)3*", "values": "as above"}, {"step": "AlH3(N(CH3)3)* → AlH3(N(CH3)3)(g)", "rev-vdW-DF2": [3.71, 3.71, -21.8, -15.1, -10.4], "r²SCAN+rVV10": [4.13, 4.13, -26.4, -18.8, -13.6], "optB88-vdW": [3.58, 3.58, -20.4, -13.9, -9.4], "RPBE": [2.74, 2.74, -11.5, -6.5, -3.1], "log10_prefactor": 17.5}], "acac*": [{"step": "acac* → CH3C(O)CHC(CH2)O* + H*", "rev-vdW-DF2": [-0.18, 0.48, 8.9, 9.6, 10.1], "r²SCAN+rVV10": [-0.32, 0.3, 10.8, 11.2, 11.4], "optB88-vdW": [-0.11, 0.57, 7.9, 8.8, 9.4], "RPBE": [-0.02, 0.64, 7.1, 8.1, 8.8], "bonds_at_the_saddle": "C–H 1.52 Å", "log10_prefactor": 13.8}, {"step": "acac* → CH3CCHC(CH3)O* + O*", "rev-vdW-DF2": [-0.51, 0.51, 8.3, 9.1, 9.8], "r²SCAN+rVV10": [-0.71, 0.58, 7.5, 8.5, 9.2], "optB88-vdW": [-0.53, 0.45, 8.9, 9.6, 10.2], "RPBE": [-0.45, 0.55, 7.8, 8.8, 9.5], "bonds_at_the_saddle": "C–O 1.94 Å", "log10_prefactor": 13.6}, {"step": "acac* → CH3C(CH)O* + CH3CO*", "rev-vdW-DF2": [-0.35, 0.74, 6.1, 7.4, 8.3], "r²SCAN+rVV10": [-0.51, 0.77, 5.7, 7.1, 8.1], "optB88-vdW": [-0.3, 0.77, 5.8, 7.1, 8.1], "RPBE": [-0.47, 0.64, 7.1, 8.3, 9.1], "bonds_at_the_saddle": "C–C 1.81 Å", "log10_prefactor": 13.9}], "N(CH3)3*": [{"step": "N(CH3)3* → CH3N(CH2)CH3* + H*", "rev-vdW-DF2": [-0.24, 0.6, 7.7, 8.6, 9.2], "r²SCAN+rVV10": [-0.4, 0.58, 7.8, 8.7, 9.3], "optB88-vdW": [-0.07, 0.71, 6.5, 7.6, 8.3], "RPBE": [-0.03, 0.77, 5.9, 7.1, 7.9], "bonds_at_the_saddle": "C–H 1.50 Å", "log10_prefactor": 13.8}, {"step": "N(CH3)3* → N(CH3)3(g)", "values": "as above"}]}, "the_precursor_alone": {"about": "One dose and purge of the precursor on the clean face at 400 °C, in rev-vdW-DF2's simulation.", "gases_given_off_less_taken_up_per_nm2": {"H2(g)": 19, "CO(g)": 11, "Ru(acac)3(g)": -2.1, "CO2(g)": 0.12}, "left_on_each_nm2": {"CCCC*": 4.0, "Al(acac)*": 0.98, "Al*": 0.15, "CCC*": 0.11, "C*": 0.084}, "one_of_its_routes": "RuAl(s) + Ru(acac)3(g) → 2 Ru(s) + Al(acac)* + 3/2 CCCC* + 4 CO(g) + 7 H2(g)", "steps": [{"step": "Ru(acac)3(g) → Ru(acac)3*", "values": "as above"}, {"step": "Ru(acac)3* → Ru(acac)2* + acac*", "values": "as above"}, {"step": "Ru(acac)2* → Ru(CH3C(O)CHC(CH2)O)(acac)* + H*", "values": "as above"}, {"step": "Ru(CH3C(O)CHC(CH2)O)(acac)* → Ru(acac)* + CH3C(O)CHC(CH2)O*", "values": "as above"}, {"step": "Ru(acac)* → Ru(CH3C(O)CHC(CH2)O)* + H*", "values": "as above"}, {"step": "Ru(CH3C(O)CHC(CH2)O)* → Ru* + CH3C(O)CHC(CH2)O*", "values": "as above"}, {"step": "CH3C(O)CHC(CH2)O* → CH2C(O)CHC(CH2)O* + H*", "times": "2", "values": "as above"}, {"step": "CH2C(O)CHC(CH2)O* → CH2C(O)CHC(CH)O* + H*", "times": "2", "values": "as above"}, {"step": "CH2C(O)CHC(CH)O* → CH2CCHC(CH)O* + O*", "times": "2", "values": "as above"}, {"step": "CH2CCHC(CH)O* → CH2CCHCO* + CH*", "times": "2", "values": "as above"}, {"step": "CH2CCHCO* → CHCCHCO* + H*", "times": "2", "values": "as above"}, {"step": "CHCCHCO* → CHCCH* + CO*", "times": "2", "values": "as above"}, {"step": "CHCCH* → CHCC* + H*", "times": "2", "values": "as above"}, {"step": "CHCC* → CCC* + H*", "times": "2", "values": "as above"}, {"step": "CCC* → C2* + C*", "times": "1/2", "rev-vdW-DF2": [-0.3, 1.0, 2.8, 4.6, 5.9], "r²SCAN+rVV10": [-0.37, 1.02, 2.6, 4.4, 5.7], "optB88-vdW": [-0.32, 1.0, 2.7, 4.6, 5.9], "RPBE": [-0.2, 1.02, 2.6, 4.4, 5.7], "bonds_at_the_saddle": "C–C 1.98 Å", "log10_prefactor": 13.4}, {"step": "C2* → 2 C*", "times": "1/2", "rev-vdW-DF2": [-0.73, 1.11, 1.5, 3.5, 4.9], "r²SCAN+rVV10": [-0.88, 1.13, 1.3, 3.4, 4.8], "optB88-vdW": [-0.63, 1.2, 0.5, 2.7, 4.2], "RPBE": [-0.8, 1.32, -0.7, 1.7, 3.4], "bonds_at_the_saddle": "C–C 1.94 Å", "log10_prefactor": 13.3}, {"step": "CH* → C* + H*", "times": "2", "values": "as above"}, {"step": "CCC* + C* → CCCC*", "times": "3/2", "values": "as above"}, {"step": "C* + O* → CO*", "times": "2", "values": "as above"}, {"step": "CO* → CO(g)", "times": "4", "values": "as above"}, {"step": "2 H* → H2*, with no saddle by assumption", "times": "7", "values": "as above"}, {"step": "H2* → H2(g)", "times": "7", "values": "as above"}, {"step": "Ru* → Ru(s)", "values": "as above"}, {"step": "RuAl(s) → Ru(s) + Al*", "reaction_energy_eV": {"rev-vdW-DF2": 0.38, "r²SCAN+rVV10": 0.54, "optB88-vdW": 0.37, "RPBE": 0.63}}, {"step": "Al* + acac* → Al(acac)*", "note": "Its top is the highest of several saddles.", "rev-vdW-DF2": [-0.43, 0.76, 5.5, 6.9, 7.9], "r²SCAN+rVV10": [-0.45, 0.84, 4.6, 6.2, 7.2], "optB88-vdW": [-0.59, 0.73, 5.8, 7.1, 8.1], "RPBE": [-1.57, 0.79, 5.2, 6.7, 7.7], "bonds_at_the_saddle": "Al–O 2.69 Å", "log10_prefactor": 13.6}]}, "by_thermodynamics": {"about": "Each reactant's most favourable overall reaction by itself or with the film, whatever its rate, among the calculated solids and this network's gases, by rev-vdW-DF2's free energy at 300 °C.", "Ru(acac)3": {"reaction": "4 RuAl(s) + Ru(acac)3(g) → 2 Al2O3(s) + 5 Ru(s) + 39/4 C(s) + 21/4 CH4(g)", "electronic energy, and free energy at 200, 300 and 400 °C with each gas at 1 bar, in eV": {"rev-vdW-DF2": [-19.97, -21.89, -22.2, -22.49], "r²SCAN+rVV10": [-20.81, -22.72, -23.04, -23.33], "optB88-vdW": [-20.87, -22.78, -23.1, -23.39], "RPBE": [-15.9, -17.81, -18.13, -18.42]}, "agreement": "The functionals agree on the sign at 300 °C, where they differ by up to 4.97 eV, or 23% of its mean size."}, "AlH3(N(CH3)3)": {"reaction": "AlH3(N(CH3)3)(g) → AlN(s) + 3 CH4(g)", "electronic energy, and free energy at 200, 300 and 400 °C with each gas at 1 bar, in eV": {"rev-vdW-DF2": [-4.87, -5.97, -6.21, -6.44], "r²SCAN+rVV10": [-5.29, -6.39, -6.63, -6.86], "optB88-vdW": [-4.94, -6.04, -6.27, -6.5], "RPBE": [-4.98, -6.09, -6.32, -6.55]}, "agreement": "The functionals agree on the sign at 300 °C, where they differ by up to 0.42 eV, or 7% of its mean size."}}, "decomposition_in_the_gas": {"method": "Single points in Gaussian bases in our DFT code, on PBE0-D3(BJ) structures, for the single steps that a search with the learned potential OrbMol-v2 found likeliest. Saddles have transition-state theory's rates, and bonds that break without one a ceiling, from rejoining at every collision. The rates are for 10 Pa of the vapour in 100 Pa of N2, and are forward ones alone, so less is lost where the products rejoin. Surfaces, chains and routes of several steps aren't counted, and can be far faster. Against 5 measured rates of silanes' and aluminium alkyls' eliminations at high pressure, the rates were off by a mean factor of 18.1 in ωB97M-V, 19.8 in PBE0-D3(BJ) and 86.0 in r²SCAN-D4. As free-energy barriers, in ωB97M-V, 8 differences between them of over 0.2 eV (0.68 on average) were 29% off, and 100% had the right sign. So ωB97M-V missed our pass mark (tenfold, with differences under 50% off and 85% right in sign). No transition metal's rate was checked, nor the slowing at low pressure. These rates aren't in the simulation.", "Ru(acac)3": {"fastest_at_400_°C": "Ru(acac)3 → Ru(CH3C(O)CHCO)(acac)2 + CH3", "log10 of a ceiling on the calculated channels' forward rate per second at 200, 300 and 400 °C": {"ωB97M-V": [-11.2, -6.0, -2.2], "PBE0-D3(BJ)": [-10.8, -5.5, -1.7], "r²SCAN-D4": [-7.6, -3.1, 0.1], "ωB97M(2)": [-9.3, -4.5, -1.1]}}, "AlH3(N(CH3)3)": {"fastest_at_400_°C": "AlH3(N(CH3)3) → AlH3 + N(CH3)3", "log10 of a ceiling on the calculated channels' forward rate per second at 200, 300 and 400 °C": {"ωB97M-V": [2.3, 4.2, 5.3], "PBE0-D3(BJ)": [2.3, 4.2, 5.3], "r²SCAN-D4": [2.0, 4.1, 5.2], "ωB97M(2)": [2.2, 4.2, 5.3], "CCSD(T)": [2.1, 4.1, 5.3]}}}}, "simulated_growth": {"about": "Simulated every 25 °C. Growth is the metal's atoms a nm² in the last cycle, and counts from 0.15. It's unlimited, as in chemical vapour deposition, if it's over 30 or if a dose of the precursor by itself still deposits over a quarter as much after 200 to 1,900 s of it, on the shared steps, which lack any traps or routes that this cycle's add. That deposit may then still be changing, by tenfold or more. What one reactant deposits otherwise is named at about that share, and etching is a net loss of the metal. Such rates assume an endless supply of gas. Self-limited growth needn't be saturated, since the cycle may clear the residues that stop a reactant by itself. A window is where growth is self-limited, the metal's share of the deposit is within 9 at.% of the film's, the precursor doesn't go on depositing with its residues, and no foreign solid is named. One is named only if it's favoured at the end of every dose (in unlimited growth, of the precursor's), among the elements and the incomplete set of compounds, nearly all binary, that were calculated. The face also has to hold over one atom a nm² of each of its foreign elements, even if only in whole ligands, so a solid may be favoured within a window too. Of several, the one that gains most for each of its atoms is named, though another may be more stable. All four functionals put every checked deposition from a halide, a carbonyl or RuO4 too far uphill, by about half of its enthalpy's mean size, so a lack of growth, or etching, may be false even where they agree.", "doubt": "As the precursor lands, a ligand already lets go of much of its hold on the metal, so its binding includes that, and its first barriers aren't those of the whole molecule. Whether a search finds such a form is partly chance, and can make similar precursors' binding differ by over 2 eV. The precursor's carbon has no sink in the model's main runs, so any that stays shuts the face, and limits the growth by assumption. A lack of deposition by the precursor alone, or a window's upper end, is therefore no sign that it's stable. In the other limit, if its carbon can also become graphite with no barrier, which may be too easy, the precursor alone first goes on depositing at 500 °C in rev-vdW-DF2. Only bare C atoms and chains become graphite, so any other fragments can jam the face, and delay that by over 100 K.", "rev-vdW-DF2": {"outcomes": {"50 to 200 °C": "the cycles deposit an excess of the co-reactant's metal, with solid Al2O3 favoured; the co-reactant by itself, from the clean face, goes on depositing its own metal", "225 to 275 °C": "the cycles deposit an excess of the co-reactant's metal, with solid C favoured; the co-reactant by itself, from the clean face, goes on depositing its own metal", "300 to 375 °C": "the cycles deposit an excess of the co-reactant's metal, off the film's composition, with solid C favoured; the co-reactant by itself, from the clean face, goes on depositing its own metal", "400 to 650 °C": "the cycles deposit an excess of the co-reactant's metal, with solid C favoured; the co-reactant by itself, from the clean face, goes on depositing its own metal"}, "°C": [100, 150, 200, 250, 300, 350, 400], "Ru in a cycle": [0, 0, 0.01, 0.0069, 0.42, 0.47, 0.036], "Al in a cycle": [3400000, 9800000, 11000000, 12000000, 12000000, 11000000, 11000000], "Ru from the precursor alone, with no sink for its carbon": [0, 0, 0, 0, 0.0058, 0, 0], "Ru from the precursor alone, if its residues can form solids, and its carbon graphite, with no barrier": [0, 0, 0.013, 0, 0, 0, 0], "atoms from AlH3(N(CH3)3) alone, in one dose after a long exposure of the clean face": [3400000, 9800000, 11000000, 12000000, 12000000, 11000000, 11000000], "still_changing_in_the_last_cycle": "225 °C", "C left in broken ligands by its first dose": [8.7, 9.1, 12, 12, 12, 11, 17]}, "r²SCAN+rVV10": {"outcomes": {"50 to 250 °C": "the cycles deposit an excess of the co-reactant's metal, with solid Al2O3 favoured; the co-reactant by itself, from the clean face, goes on depositing its own metal", "275 to 300 °C": "the cycles deposit an excess of the co-reactant's metal, with solid AlN favoured; the co-reactant by itself, from the clean face, goes on depositing its own metal", "325 °C": "the cycles deposit an excess of the co-reactant's metal, off the film's composition, with solid AlN favoured; the co-reactant by itself, from the clean face, goes on depositing its own metal", "350 to 425 °C": "the cycles deposit an excess of the co-reactant's metal, off the film's composition, with solid C favoured; the co-reactant by itself, from the clean face, goes on depositing its own metal", "450 to 650 °C": "the cycles deposit an excess of the co-reactant's metal, with solid C favoured; the co-reactant by itself, from the clean face, goes on depositing its own metal"}, "°C": [100, 150, 200, 250, 300, 350, 400], "Ru in a cycle": [0, 0, 0, 0.017, 0.11, 0.65, 0.73], "Al in a cycle": [2100000, 9100000, 11000000, 12000000, 12000000, 11000000, 11000000], "Ru from the precursor alone, with no sink for its carbon": [0, 0.013, 0, 0, 0, 0, 0], "Ru from the precursor alone, if its residues can form solids, and its carbon graphite, with no barrier": [0, 0, 0, 0.0085, 0, 0, 0], "atoms from AlH3(N(CH3)3) alone, in one dose after a long exposure of the clean face": [2100000, 9100000, 11000000, 12000000, 12000000, 11000000, 11000000], "C left in broken ligands by its first dose": [10, 10, 12, 12, 12, 12, 10]}, "optB88-vdW": {"outcomes": {"50 to 200 °C": "the cycles deposit an excess of the co-reactant's metal, with solid Al2O3 favoured; the co-reactant by itself, from the clean face, goes on depositing its own metal", "225 to 250 °C": "the cycles deposit an excess of the co-reactant's metal, with solid C favoured; the co-reactant by itself, from the clean face, goes on depositing its own metal", "275 to 475 °C": "the cycles deposit an excess of the co-reactant's metal, off the film's composition, with solid C favoured; the co-reactant by itself, from the clean face, goes on depositing its own metal", "500 to 650 °C": "the cycles deposit an excess of the co-reactant's metal, with solid C favoured; the co-reactant by itself, from the clean face, goes on depositing its own metal"}, "°C": [100, 150, 200, 250, 300, 350, 400], "Ru in a cycle": [0, 0, 0.01, 0.012, 0.62, 1.7, 1.9], "Al in a cycle": [4600000, 13000000, 13000000, 12000000, 12000000, 11000000, 11000000], "Ru from the precursor alone, with no sink for its carbon": [0, 0.029, 0, 0, 0, 0, 0], "Ru from the precursor alone, if its residues can form solids, and its carbon graphite, with no barrier": [0, 0, 0.009, 0, 0.0073, 0, 0], "atoms from AlH3(N(CH3)3) alone, in one dose after a long exposure of the clean face": [4600000, 13000000, 13000000, 12000000, 12000000, 11000000, 11000000], "C left in broken ligands by its first dose": [7.9, 8.3, 12, 12, 12, 10, 16]}, "RPBE": {"outcomes": {"50 to 175 °C": "the cycles deposit an excess of the co-reactant's metal; the co-reactant by itself, from the clean face, goes on depositing its own metal", "200 °C": "the cycles deposit an excess of the co-reactant's metal, with solid Al4C3 favoured; the co-reactant by itself, from the clean face, goes on depositing its own metal", "225 to 650 °C": "the cycles deposit an excess of the co-reactant's metal, with solid C favoured; the co-reactant by itself, from the clean face, goes on depositing its own metal"}, "°C": [100, 150, 200, 250, 300, 350, 400], "Ru in a cycle": [0, 0, 0, 0, 0, 0, 0], "Al in a cycle": [1500, 27000, 300000, 2300000, 12000000, 11000000, 11000000], "Ru from the precursor alone, with no sink for its carbon": [0, 0, 0, 0, 0, 0, 0], "Ru from the precursor alone, if its residues can form solids, and its carbon graphite, with no barrier": [0, 0, 0, 0, 0, 0, 0], "atoms from AlH3(N(CH3)3) alone, in one dose after a long exposure of the clean face": [1500, 27000, 300000, 2300000, 12000000, 11000000, 11000000], "C left in broken ligands by its first dose": [0, 0, 0, 0, 0, 0, 0]}, "rev-vdW-DF2, if every adsorbate crowds every other": {"50 to 175 °C": "the cycles deposit an excess of the co-reactant's metal, with solid Al2O3 favoured; the co-reactant by itself, from the clean face, goes on depositing its own metal", "200 to 350 °C": "the cycles deposit an excess of the co-reactant's metal, with solid C favoured; the co-reactant by itself, from the clean face, goes on depositing its own metal", "375 °C": "the cycles deposit an excess of the co-reactant's metal; the co-reactant by itself, from the clean face, goes on depositing its own metal", "400 to 425 °C": "the equations couldn't be integrated", "450 to 650 °C": "the cycles deposit an excess of the co-reactant's metal; the co-reactant by itself, from the clean face, goes on depositing its own metal"}}, "one_simulated_cycle": {"about": "Cycle 13 of rev-vdW-DF2's simulation at 300 °C, on each nm². Only the largest amounts are given.", "doses": [{"dose": "Ru(acac)3", "gases_given_off_less_taken_up": {"H2(g)": 3.4, "CO(g)": 1.3, "Ru(acac)3(g)": -0.42, "HCN(g)": 0.063}, "left_after_its_purge": {"Al*": 14, "AlH*": 4.8, "CCCC*": 2.5, "C*": 1.2, "Al(acac)*": 0.42, "CO*": 0.26}, "change_in_solids": {"Al(s)": -1.5, "RuAl6(s)": 0.24, "Ru4Al13(s)": 0.044}}, {"dose": "AlH3(N(CH3)3)", "gases_given_off_less_taken_up": {"H2(g)": 18000000, "AlH3(N(CH3)3)(g)": -12000000, "N(CH3)3(g)": 12000000, "HCN(g)": 24, "CH4(g)": 21, "C2H4(g)": 13, "CH3CHCH2(g)": 1.0}, "left_after_its_purge": {"Al*": 14, "AlH*": 5.7, "C*": 2.2, "CCCC*": 1.5, "CCCHCC*": 0.2, "CO*": 0.066}, "change_in_solids": {"Al(s)": 12000000}}]}, "simulated_window_up_to_400_°C": {"rev-vdW-DF2": "none", "r²SCAN+rVV10": "none", "optB88-vdW": "none", "RPBE": "none", "agreement": "No functional has one.", "rev-vdW-DF2, if every adsorbate crowds every other": "none"}}